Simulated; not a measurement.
{"formula": "Lu2Ge2O7", "space_group": "P4_12_12", "property": "Seebeck coefficient against doping and temperature", "of": {"carriers": "electrons"}, "method": {"name": "Boltzmann equation at a constant relaxation time, on HSE06's bands with spin–orbit coupling, as our own script fitted them to its levels and r²SCAN's", "program": "The DFT code and BoltzTraP2 26.3.1", "known_error": "In our only tests with gaps over 1 eV in r²SCAN, on three oxides and TiCoSb, whose gaps reach 2.2 eV, it fell short of all 14 measured coefficients, typically by a third."}, "notes": ["BoltzTraP2 interpolated the bands from 48 k-points that symmetry leaves distinct, and misses further points near the edges by about 3 meV.", "Each mass is that of one parabolic band with as many electrons and the same conductivity or Seebeck coefficient.", "The values without an axis are for grains of all orientations side by side.", "While one sign of carrier conducts, the coefficient depends on how the relaxation time changes with energy, and not on its length. The second set of values has scattering in proportion to the density of states, which in doped crystals missed measurements by more, nearly always falling short, and sometimes had the wrong sign.", "The highest power factor is sought among the dopings of 10¹⁷ to 10²¹ per cm³ that give the coefficient the carriers' own sign, and leave the Fermi level within 0.5 eV of the gap.", "Doping only moves the Fermi level in the static crystal's bands, which is crude at 10²¹ per cm³. Phonon drag and polarons are left out, and whether the crystal can be so doped or so heated isn't calculated.", "The remaining notes are on the crystal's structure and ground state.", "A real form can lie above another if it is made at high pressure or temperature. DFT can also misrank two forms, as r²SCAN puts rutile above anatase, and hcp Co above bcc.", "The gap in r²SCAN is typically 20 to 30% too narrow, by our tests."], "caution": "Some of these results are doubtful; see the notes after them.", "values": {"net_doping_per_cm3": [1e+18, 1e+19, 1e+20, 1e+21], "seebeck_coefficient_microvolt_per_K": {"300 K": [-378, -190, -57, null], "600 K": [-469, -274, -108, null], "900 K": [-524, -327, -149, null]}, "seebeck_coefficient_with_scattering_by_density_of_states_microvolt_per_K": {"300 K": [-329, -148, -33, null], "600 K": [-419, -226, -71, null], "900 K": [-471, -276, -105, null]}, "seebeck_coefficient_by_axis_microvolt_per_K": {"a": {"300 K": [-378, -190, -57, null], "600 K": [-468, -274, -107, null], "900 K": [-522, -326, -146, null]}, "c": {"300 K": [-379, -190, -56, null], "600 K": [-469, -275, -110, null], "900 K": [-526, -329, -152, null]}}, "conductivity_over_relaxation_time_1e18_per_ohm_m_s": {"300 K": [0.068, 0.67, 6.3, null], "600 K": [0.066, 0.65, 6.2, null], "900 K": [0.063, 0.63, 6.1, null]}, "conductivity_over_relaxation_time_by_axis_1e18_per_ohm_m_s": {"a": {"300 K": [0.063, 0.63, 5.9, null], "600 K": [0.061, 0.61, 5.7, null], "900 K": [0.059, 0.58, 5.6, null]}, "c": {"300 K": [0.078, 0.77, 7.2, null], "600 K": [0.075, 0.75, 7.1, null], "900 K": [0.073, 0.73, 7.1, null]}}, "fermi_level_above_the_conduction_band_bottom_eV": {"300 K": [-0.05, 0.02, 0.18, null], "600 K": [-0.15, -0.02, 0.17, null], "900 K": [-0.28, -0.09, 0.15, null]}, "conductivity_mass_in_electron_masses": {"300 K": [0.41, 0.42, 0.45, null], "600 K": [0.43, 0.43, 0.45, null], "900 K": [0.44, 0.45, 0.46, null]}, "seebeck_mass_in_electron_masses": {"300 K": [0.41, 0.41, 0.41, null], "600 K": [0.41, 0.41, 0.43, null], "900 K": [0.42, 0.42, 0.43, null]}, "highest_power_factor_over_relaxation_time_1e10_W_per_m_K2_s": {"300 K": 2.6, "600 K": 7.4, "900 K": 14}, "doping_at_that_power_factor_per_cm3": {"300 K": 2e+19, "600 K": 7e+19, "900 K": 1e+20}, "seebeck_coefficient_at_that_power_factor_microvolt_per_K": {"300 K": -131, "600 K": -131, "900 K": -129}, "gap_of_these_bands_eV": 5.64}, "structure": {"cell": {"a": 6.726, "c": 12.235}, "sites": [["Lu", "8b", 0.1271, 0.3559, 0.1143], ["Ge", "8b", 0.101, 0.1496, 0.6322], ["O", "4a", 0.8045, 0.8045, 0], ["O", "8b", 0.0362, 0.0783, 0.871], ["O", "8b", 0.0646, 0.6624, 0.1793], ["O", "8b", 0.1429, 0.3216, 0.2938]], "relaxed_in": "r²SCAN", "starting_structure": "a calculated one from the Materials Project"}, "ground_state": {"method": "r²SCAN", "program": "dft", "energy_above_hull_meV_per_atom": 18, "magnetic_order": "none"}, "notes_on_the_results": {"notes": ["The bands are r²SCAN's, corrected by a fit to HSE06's own levels at 46 k-points. Near the edges the fit misses a point that is left out of it by about 11 meV, on average.", "The bands have a gap of 5.64 eV, against a gap of 4.29 eV in r²SCAN with spin–orbit coupling.", "Within 0.3 eV of their bottom, the conduction bands have minima at Γ (one valley). Near the valence band's top the fit misses one of HSE06's own levels by 142 meV.", "A null Seebeck coefficient at one doping is where the Fermi level would lie over 0.5 eV beyond the gap, which wasn't calculated.", "The remaining notes are on the crystal's structure and ground state.", "The crystal lies 18 meV per atom above another structure of this formula, one built by analogy with a form of Ho₂Ge₂O₇, in space group Fd-3m."]}, "run_times": {"this_property": ["r²SCAN+SOC single point with band energies, 6 runs (44 atoms, 16 k-points): from 56 s (bands at 4 k-points) to 1.8 min (bands at 21 k-points) on 16 vCPUs (AMD EPYC), summing to 8.3 min.", "Gaussian-process model of a hybrid's correction to the bands, 4 runs: 1 to 2 s each on 4 vCPUs (AMD EPYC), summing to 6 s.", "HSE06+SOC single point with band energies, 7 runs (44 atoms, 8 k-points, bands at 6 k-points, light settings): 20 to 28 min each on 8 vCPUs (AMD EPYC), summing to 2.7 h.", "BoltzTraP2, band interpolation and Boltzmann transport (44 atoms, 112 bands, 48 irreducible k-points): 13 s on 4 vCPUs (AMD EPYC).", "BoltzTraP2, band interpolation and search for valleys (44 atoms, 112 bands, 48 irreducible k-points): 3 s on 4 vCPUs (AMD EPYC).", "Together these used 24 vCPU-hours."]}}